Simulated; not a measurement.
{"formula": "NaBC", "space_group": "P-6m2", "property": "relaxed structure and formation energy", "method": {"name": "r²SCAN", "program": "dft", "known_error": "On alloys and other crystals with few anions or none in our tests, it missed measured formation enthalpies by 0.05 eV per atom and volumes by 1.5% on average. Its competing phases and elements may have used any of our builds. Put on one zero, their energies agreed within 0.13 meV per atom in nine of ten, but about one magnetic run in fifty ended in another state."}, "notes": ["A learned potential took the relaxation's first steps, and DFT finished it. No distortion of lower symmetry was looked for, except any that an order of spins or orbitals brings, so the crystal may be unstable against one.", "The hull is built from a list of measured and predicted phases of these elements, in the same method. Most of those were relaxed by a learned potential and then loosely by DFT, which in a few left the potential's cell as it was.", "The formation energy is relative to bcc Na, α-rhombohedral B and graphite."], "caution": "Some of these results are doubtful; see the notes after them.", "structure": {"cell": {"a": 2.806, "c": 4.164}, "sites": [["Na", "1a", 0, 0, 0], ["B", "1d", "1/3", "2/3", 0.5], ["C", "1f", "2/3", "1/3", 0.5]], "relaxed_in": "r²SCAN", "before_relaxation": {"source": "a calculated one from the Alexandria database", "space_group": "P-6m2", "cell": {"a": 2.819, "c": 4.206}, "sites": [["Na", "1a", 0, 0, 0], ["B", "1d", "1/3", "2/3", 0.5], ["C", "1f", "2/3", "1/3", 0.5]]}}, "values": {"formation_energy_eV_per_atom": -0.113, "energy_above_hull_meV_per_atom": 27, "cohesive_energy_eV_per_atom": 5.07, "band_gap_eV": 0.65, "gap_is_direct": false, "least_direct_gap_eV": 1.33, "density_g_per_cm3": 2.68, "volume_Å3_per_atom": 9.46, "magnetic_order": "none", "dimensions_of_bonding": 3, "is_polar": false, "nearest_neighbours_Å": {"B–C": 1.62, "Na–B": 2.64}, "neighbours": {"Na": "6 B at 2.64 Å, 6 C at 2.64 Å and 6 Na at 2.81 Å", "B": "3 C at 1.62 Å and 6 Na at 2.64 Å", "C": "3 B at 1.62 Å and 6 Na at 2.64 Å"}, "lowest_mixture_of_other_formulas": [{"formula": "NaBC2", "space_group": "P2_1", "share_of_atoms": 0.593, "formation_energy_eV_per_atom": -0.151, "structure_is_from": "our own calculations"}, {"formula": "NaB5C", "space_group": "P4/nmm", "share_of_atoms": 0.259, "formation_energy_eV_per_atom": -0.196, "structure_is_from": "our own calculations"}, {"formula": "Na", "share_of_atoms": 0.148}], "energy_above_that_mixture_meV_per_atom": 27}, "notes_on_the_results": {"notes": ["With a gap as narrow as this crystal's, r²SCAN can put the wrong valley lowest, as it does in Ge.", "Through its 6 C, Na shares faces with 2 Na, edges with 6 Na and 6 B, and corners with 12 Na (Na–C–Na 144°) and 6 B. Through its 3 C, B shares edges with 6 Na, and corners with 6 Na and 6 B (B–C–B 120°).", "Another structure of this formula, one from the Materials Project in space group P6_3/mmc, lies 3 meV per atom below the crystal, which counts as a tie, and has nearly the same volume.", "No moments survive from a start with parallel spins.", "The band gap is indirect, from K to H. The least direct gap lies at Γ.", "At its size, the gap in r²SCAN is typically 20 to 40% too narrow, by our tests, and can be under half the real one."]}, "run_times": {"relaxation_and_ground_state": ["The learned potential PET-MAD, first guess at the structure, which DFT may not use (3 atoms): 19 s on 4 vCPUs (Intel Xeon).", "r²SCAN single point, 2 runs (3 atoms): 5 s (384 k-points, spin-polarised) and 6 s (1,521 k-points) on 4 vCPUs (Intel Xeon).", "r²SCAN relaxation (3 atoms, 384 k-points, 6 steps): 6 s on 4 vCPUs (Intel Xeon).", "r²SCAN single point with band energies, 2 runs (3 atoms, 384 k-points): 3 s (bands at 9 k-points) and 5 s (bands at 176 k-points) on 4 vCPUs (Intel Xeon).", "Together these used 2.9 vCPU-minutes."]}}